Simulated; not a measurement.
{"formula": "Y5TaRu6", "space_group": "Immm", "property": "electric field gradients and quadrupole couplings", "method": {"name": "r²SCAN", "program": "dft", "known_error": "In our tests on 74 crystals, 83 quadrupole couplings of various elements lay typically 10% from the measured ones, and within 25% four times in five, though small ones can be far off."}, "notes": ["The gradients are for atoms at rest. Vzz is the tensor's principal value of largest size. A coupling is the size of eQVzz/h, for the isotope's tabulated quadrupole moment Q (Stone, IAEA, INDC(NDS)-0833, 2021). A site's number counts its element's sites in the structure's order.", "Spin–orbit coupling is left out, which can move the gradients at and beside Ta. In our tests it moved some heavy elements' by next to nothing, and Bi's in Bi₂Se₃ by over half."], "caution": "Some of these results are doubtful; see the notes after them.", "values": {"sites": {"Y1": {"Vzz_1e21_V_per_m2": -5.11, "asymmetry": 0.01}, "Y2": {"Vzz_1e21_V_per_m2": 2.14, "asymmetry": 0.25}, "Y3": {"Vzz_1e21_V_per_m2": null}, "Ta": {"Vzz_1e21_V_per_m2": 3.11, "asymmetry": 0.19, "isotope": "181Ta", "quadrupole_coupling_size_MHz": 239, "highest_NQR_line_MHz": 50.9}, "Ru1": {"Vzz_1e21_V_per_m2": -2.68, "asymmetry": 0.41, "Vzz_axis": "along a", "isotope": "101Ru", "quadrupole_coupling_size_MHz": 29.8, "highest_NQR_line_MHz": 8.68}, "Ru2": {"Vzz_1e21_V_per_m2": -1.02, "asymmetry": 0.17, "Vzz_axis": "towards a neighbouring Ta", "isotope": "101Ru", "quadrupole_coupling_size_MHz": 11.3, "highest_NQR_line_MHz": 3.37}}}, "structure": {"cell": {"a": 4.73, "b": 6.733, "c": 14.163}, "sites": [["Y", "2a", 0, 0, 0], ["Y", "4i", 0, 0, 0.3327], ["Y", "4j", 0.5, 0, 0.1653], ["Ta", "2d", 0.5, 0, 0.5], ["Ru", "4h", 0, 0.2277, 0.5], ["Ru", "8l", 0, 0.263, 0.1564]], "relaxed_in": "r²SCAN", "starting_structure": "a guess, made by putting other elements into another crystal's structure, and relaxing or resizing it with learned potentials"}, "ground_state": {"method": "r²SCAN", "program": "dft", "energy_above_hull_meV_per_atom": 17, "magnetic_order": "none"}, "notes_on_the_results": {"notes": ["In 10²¹ V/m², Vzz comes out as −0.49 (asymmetry 0.48) at Y3. That isn't given as a value, since it changes much with the k-points.", "By Löwdin's projections, Ru1's d orbitals hold 7.48 electrons, and dxy + dx²−y² − (dxz + dyz)/2 − dz² is +0.09, with z along the axis of Vzz; Ru2's d orbitals hold 7.53 electrons, and dxy + dx²−y² − (dxz + dyz)/2 − dz² is +0.10, with z along the axis of Vzz. These counts move charge from anions to cations, so they compare only between sites with like neighbours, and to about 0.03 electron. A positive imbalance makes Vzz more positive, but uneven p orbitals, which aren't counted, often outweigh it.", "At Y1, Y2 and Ta, a coarser mesh of k-points may change the gradient by up to a quarter, or by 0.04 × 10²¹ V/m² where it is small."]}, "run_times": {"this_property": ["r²SCAN single point with electric field gradients, 2 runs (12 atoms): 9 s (432 k-points) and 19 s (960 k-points) on 16 vCPUs (AMD EPYC).", "r²SCAN single point (12 atoms, 432 k-points): 14 s on 16 vCPUs (AMD EPYC).", "Together these used 11 vCPU-minutes."]}}